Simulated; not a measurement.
{"formula": "Sc4Rh2In5", "space_group": "P2/m", "property": "orbital make-up of the electronic states", "method": {"name": "r²SCAN, with Löwdin's projections of the states", "program": "our DFT code", "known_error": "In our tests on 61 crystals, our DFT code and VASP agreed within 0.05 eV on a centre and 1 point on a share nine times in ten, but another choice of orbitals often changes a share by 10 to 60% of itself, and typically moves a centre by 0.1 eV, or by 0.3 for an early metal's d and 0.7 for a metal's p."}, "notes": ["Our DFT code projects the states on free atoms' orbitals, made orthogonal by Löwdin's method, and our own script averages over energy, so counts and shares are approximate.", "A shell's centre is the mean energy of the middle 80% of its filled states, over all its element's atoms, and its marks are the means around their 10% and 90% points. Its count includes its share of the bonds, so a formally empty shell has one too.", "Energies are from the Fermi level, and states are counted down to −12 eV, or −17 for Sc 3d, In 5s and In 5p. A shell may have gaps between its marks, so its centre is a mean and needn't be a level. Weight in a distant band can pull a mark far out, and the centre too.", "Densities of states are of both spins, and are converged to about 5%, except beside narrow peaks and in dips. Those at the Fermi level are averaged over about 0.1 eV, so beside a steep edge they take in its tail.", "The rest of the states lies in shells that aren't named, such as most elements' outer s, or in no orbital, as between the atoms. Most metals' empty p shells aren't projected on, so their neighbours' counts and shares take in part of that weight.", "The d shell of Sc is wide enough to take in part of the neighbours' states, so its weight in the filled states and at the Fermi level can be too high.", "These states are calculated without spin–orbit coupling, which would split In 5p."], "structure": {"cell": {"a": 7.555, "b": 3.307, "c": 9.329, "beta": 95.25}, "sites": [["Sc", "2m", 0.2939, 0, 0.5614], ["Sc", "2m", 0.3171, 0, 0.1515], ["Rh", "2n", 0.4186, 0.5, 0.3577], ["In", "1b", 0, 0.5, 0], ["In", "2n", 0.0395, 0.5, 0.3322], ["In", "2n", 0.3369, 0.5, 0.8557]], "relaxed_in": "r²SCAN", "starting_structure": "a calculated one, made by putting other elements into a structure from the Materials Project or the Crystallography Open Database and relaxing it with the learned potential PET-OMat"}, "values": {"filled_shells": {"Sc 3d": {"electrons_per_atom": 1.8, "centre_eV": -2.0, "lower_mark_eV": -4.6, "upper_mark_eV": -0.3}, "Rh 4d": {"electrons_per_atom": 8.4, "centre_eV": -2.73, "lower_mark_eV": -3.9, "upper_mark_eV": -1.4}, "In 5s": {"electrons_per_atom": 1.2, "centre_eV": -5.61, "lower_mark_eV": -8.1, "upper_mark_eV": -1.9}, "In 5p": {"electrons_per_atom": 2.2, "centre_eV": -2.69, "lower_mark_eV": -6.6, "upper_mark_eV": -0.5}}, "states_at_the_fermi_level_per_eV_per_atom": 0.51, "mean_states_per_eV_per_atom_in_ranges_from_the_fermi_level": {"−1.5 to 0 eV": 0.6, "−0.3 to 0 eV": 0.56, "0 to 0.3 eV": 0.53, "0 to 1.5 eV": 0.5}, "shares_at_the_fermi_level_percent": {"Sc 3d": 44, "In 5p": 34, "Rh 4d": 9, "In 5s": 4, "the rest": 9}, "states_at_the_fermi_level_per_eV_per_atom_of_its_element": {"Sc 3d": 0.62, "Rh 4d": 0.25, "In 5s": 0.039, "In 5p": 0.38}}, "ground_state": {"method": "r²SCAN", "program": "our DFT code", "energy_above_hull_meV_per_atom": 24, "magnetic_order": "none"}, "notes_on_the_results": {"notes": ["Within 1.5 eV of the Fermi level the density of states, per eV and atom and averaged over about 0.1 eV, is highest (0.66) at −0.35 eV. Within 1.5 eV of the Fermi level it is lowest (0.37) at +0.85 eV."]}, "run_times": {"this_property": ["Our DFT code, r²SCAN single point with density of states (11 atoms, 220 k-points, 1,260-point k-mesh for the density of states): 48 s on 16 vCPUs (AMD EPYC)."]}}